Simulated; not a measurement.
{"fragment": "CF3C(O)O", "formula": "C2O2F3", "face": "Ir(211)", "about": "Part of a network of reactions for the thermal atomic layer deposition of Ir on itself. The slab was cut from the crystal at rev-vdW-DF2's lattice (a = 3.859 Å), and is 8.5 Å thick, with its lowest 50% of atoms held. It has (111) terraces three atoms wide, between (100) steps. In rev-vdW-DF2's tests of this slab with Cl, CO and an adatom, a finer k-mesh than the energies' moved an energy of adsorption by up to 0.008 eV (0.4%), a wider cell (where the site was the same) by 0.009 eV (0.5%), and more held layers by 0.02 eV (1.2%), where the percentages are of those energies' mean size.", "method": "Plane-wave PAW DFT. rev-vdW-DF2 made the structures and vibrations, from starts that learned potentials proposed, and r²SCAN+rVV10, optB88-vdW and RPBE are single points on those structures. optB88-vdW is close kin to rev-vdW-DF2, so their agreement shows little, and RPBE has no dispersion, so it binds large fragments too weakly. A star marks what is adsorbed. Each fragment is alone in its cell on a clean face, where a film that grows is crowded and rough. Energies are electronic, with no zero-point energy unless they say so. The slab is Ir72, with its lowest 36 atoms held, in a cell of 1.09 nm² by 27.5 Å, with a dipole correction. Its k-mesh is 2×2 shifted for structures and 3×3 shifted for energies, which are extrapolated from a Gaussian smearing of 0.2 eV. Each energy had a search for lower electronic states. rev-vdW-DF2's also tested for a magnet, and the other methods have spin only where it found one. Free molecules and solids were relaxed in rev-vdW-DF2 too, in cells and meshes of their own, and each method has one cutoff for them and the slab. Atoms count as bonded within 1.22 times the sum of their covalent radii plus 0.1 Å, and hollows of different stacking aren't told apart. Wavenumbers are with the slab held still, so by the reduced mass the stretch of a bond to one of its atoms is too low, by up to about half where that atom is much the lighter.", "search": "The learned potential PET-MAD relaxed 112 starts, which were made by docking it at random sites. It then tried 96 changes to the lowest. Another learned potential relaxed 144 more starts. DFT relaxed 5 of the proposed structures.", "known_errors": ["Against 9 binding energies of H, O and small molecules on Ru, Rh and Ir, derived from measurements, the mean absolute error was 0.33 eV (29% of the mean size) in rev-vdW-DF2, 0.49 (43%) in r²SCAN+rVV10, 0.33 (29%) in optB88-vdW and 0.29 (25%) in RPBE. In rev-vdW-DF2, all of them were too strong. RPBE's error is mostly that of NH₃ and two alkanes, which it binds too weakly or not at all. In rev-vdW-DF2, 7 differences between them of over 0.2 eV (0.61 on average) were 25% off, and 100% had the right sign. So rev-vdW-DF2 missed our pass mark (0.2 eV and 25%, with differences under 50% off and 85% right in sign). Trends between faces are barely tested. No measured case had a halogen, a precursor or a large ligand, or was on Mo or a compound.", "A random 75 early fragments were searched again, about three times as hard and from another seed. In rev-vdW-DF2 that found a state over 0.1 eV lower (3% of a mean formation energy) in 6 of them, by at most 0.8 eV. The larger ones among them had had about 50 to 65 starts on PET-MAD, where later ones have 112."], "first_starts_that_became_something_else_on_PET-MAD": {"CF2C(O)O* + F*": 1}, "formation_energy_eV": {"reaction": "2 H2O(g) + 2 CH4(g) + 3 HF(g) → CF3C(O)O* + 7.5 H2(g)", "rev-vdW-DF2": 3.09, "r²SCAN+rVV10": 3.19, "optB88-vdW": 2.9, "RPBE": 4.4, "range": "1.50 eV, 44% of their mean size (0.29 eV without RPBE)", "signs": "agree"}, "in_rev-vdW-DF2": {"bonded": "O to 1 Ir (×2)", "bonds_to_the_slab_Å": {"O1–Ir(s)": [2.07], "O3–Ir(s)": [2.07]}, "own_bonds_Å": {"O1–C2": 1.26, "C2–O3": 1.26, "C2–C4": 1.55, "C4–F5": 1.34, "C4–F6": 1.34, "C4–F7": 1.35}, "bader_charge_e": -0.55, "bader_charges_e": {"O1": -1.07, "C2": 1.61, "O3": -1.07, "C4": 1.81, "F5": -0.62, "F6": -0.62, "F7": -0.61}, "work_function_eV": {"clean": 5.53, "with_it": 5.74}, "d_band_centre_of_the_bonded_atoms_when_clean_eV": -1.9, "largest_move_of_a_slab_atom_Å": 0.06, "wavenumbers_cm-1": "12 15 61 92 124 151 174 276 330 486 488 500 609 706 723 835 1094 1153 1159 1360 1521", "structure_Å": "O1 0.00 0.00 2.07; C2 -0.83 0.79 2.62; O3 -1.76 1.44 2.07; C4 -0.62 1.03 4.13; F5 -1.75 1.44 4.72; F6 -0.20 -0.09 4.74; F7 0.32 1.99 4.30; Ir(s) 0.00 -0.40 0.04; Ir(s) -2.16 1.36 0.04"}, "run_times": ["a search for a fragment's poses with the learned potential PET-MAD (79 atoms): 888 s on 16 vCPUs (AMD EPYC).", "relaxations with a learned potential, and not DFT (79 atoms): 23 s on one shared H100.", "rev-vdW-DF2 relaxation of a slab, 6 runs (72 to 79 atoms): 37 to 264 s each on 16 vCPUs (AMD EPYC, Intel Xeon).", "rev-vdW-DF2 single point on a slab, with a search for lower electronic states, 3 runs (72 to 79 atoms): 43 to 967 s each on 16 vCPUs (AMD EPYC, Intel Xeon).", "r²SCAN+rVV10 single point on a slab, with a search for lower electronic states, 2 runs (72 to 79 atoms): 183 to 302 s each on 16 vCPUs (AMD EPYC).", "optB88-vdW single point on a slab, with a search for lower electronic states, 2 runs (72 to 79 atoms): 76 to 89 s each on 16 vCPUs (AMD EPYC).", "RPBE single point on a slab, with a search for lower electronic states, 2 runs (72 to 79 atoms): 43 to 53 s each on 16 vCPUs (AMD EPYC).", "rev-vdW-DF2 force constants of an adsorbate by finite differences in the DFT code, 2 runs (79 atoms): 425 to 924 s each on 16 vCPUs (Intel Xeon)."]}